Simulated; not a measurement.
{"formula": "Na3GaS3", "space_group": "P2_1/c", "property": "band gap under pressure", "method": {"name": "r²SCAN, from cells of slightly less and more volume with the shape and atoms relaxed, at 0 K", "program": "dft", "known_error": "In our tests of r²SCAN on nine mostly stiff crystals without moments, the gap's dE/d ln V was on average 1.0 eV from the measured one and its dE/dP 7 meV per GPa, though a soft crystal's error per GPa can be many times that."}, "notes": ["The remaining notes are on the crystal's structure and ground state.", "The gap in r²SCAN is typically 20 to 30% too narrow, by our tests."], "values": {"gap_slope_with_pressure_meV_per_GPa": 124, "gap_slope_with_log_volume_eV": -3.48, "least_direct_gap_slope_with_log_volume_eV": -3.11, "hydrostatic_bulk_modulus_GPa": 28.0}, "structure": {"cell": {"a": 7.17, "b": 6.903, "c": 14.47, "beta": 118.94}, "sites": [["Na", "4e", 0.0672, 0.0365, 0.29], ["Na", "4e", 0.2722, 0.5044, 0.6104], ["Na", "4e", 0.3076, 0.0043, 0.6012], ["Ga", "4e", 0.332, 0.6416, 0.4168], ["S", "4e", 0.0491, 0.7447, 0.9258], ["S", "4e", 0.3431, 0.7417, 0.2725], ["S", "4e", 0.3538, 0.1969, 0.9302]], "relaxed_in": "r²SCAN", "starting_structure": "a calculated one from the Materials Project"}, "ground_state": {"method": "r²SCAN", "program": "dft", "energy_above_hull_meV_per_atom": 0, "band_gap_eV": 3.5, "magnetic_order": "none"}, "notes_on_the_results": {"notes": ["With 2% less and more volume (steps of 0.02 in ln V), and the shape and atoms relaxed, the pressure changes by +0.59 and −0.53 GPa, which is a bulk modulus of 28.0 GPa. Each 1% of volume changes a by 0.35%, b by 0.41% and c by 0.35%, and the angles too.", "The r²SCAN gap changes by +70 meV when squeezed and by −69 meV when stretched, so dE/d ln V is −3.48 eV and dE/dP is 124.3 meV per GPa.", "The least direct gap changes by +63 meV when squeezed and by −62 meV when stretched, so its dE/d ln V is −3.11 eV and its dE/dP is 111.1 meV per GPa."]}, "run_times": {"this_property": ["r²SCAN relaxation in a fixed cell, 7 runs (28 atoms, 64 k-points): from 17 s (1 step) to 36 s (5 steps) on 16 vCPUs (AMD EPYC), summing to 3.1 min.", "r²SCAN single point with band energies, 3 runs (28 atoms, 18 k-points): from 13 s (bands at 39 k-points) to 16 s (bands at 40 k-points) on 16 vCPUs (AMD EPYC), summing to 44 s.", "Together these used 61 vCPU-minutes."]}}